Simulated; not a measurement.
{"material": "amorphous SiO₂/largely crystalline HfO₂ with an oxide layer of 50% Ac and 50% Tl, at 3.6×10¹⁴ cations/cm²", "family": "thinner and thicker dipole layers between amorphous silica and largely crystalline hafnia", "design": {"dopant": "Ac", "codopant": "Tl", "share": 50, "cations": 4}, "added_cations_1e14_per_cm2": {"Ac": 1.81, "Tl": 1.81}, "method": "Learned potentials made this structure. NEP89 quenched the two films, and PET-MAD relaxed them, and then, with every mass set to 25 u, melted the middle of the stack at 5000 K, held it at 3200 K for 4.5 ps, cooled it to 1400 K in 9 ps and then to 100 K, and relaxed it. r²SCAN at 500 eV (PAW, Γ point, dipole correction) then relaxed it for up to 12 steps, towards 0.12 eV/Å. Atoms tagged 0 stayed where the potentials put them, and those tagged 2 moved as one body. The undoped stacks' and crystalline oxides' values were calculated beforehand in the DFT code, with the same PAW files. A threshold shift is the vacuum step of a blank, which is the same stack with a layer of HfO₂, less this stack's. The blank's layer has as many cations as this one. What HSE06 adds to the blank is taken from a blank with eight. No cell was tested for whether bonds still join the silica to the hafnia.", "check_against_measurements": "At this dose the method failed its check. With La, Al and Y, mean shifts from the blank were 0.165 V off, where predicting no shift gives 0.166, though the three came out in the measured order. From the stack with no layer, which wasn't the check's zero, they were 0.05 V off. The measured values were interpolated or scaled from other doses, and the other elements and quantities are unchecked at this one. No measured shift was compared for Ac. No measured shift was compared for Tl.", "limits": "There is no silicon channel, gate metal or fixed charge, and the layer was put at the interface by hand. The potentials have no explicit long-range electrostatics. PET-MAD's energies favour large dipoles more than r²SCAN's do, so it probably exaggerates differences between layers. The slab's free faces can set its gap. The melt's height is fixed by an assumed volume for each oxide, which the added thickness mostly repeats.", "note": "This is one small glass. Its step scatters from glass to glass by 0.6 to 1.2 V, depending on the layer, so only the mean of many is a prediction. A state's shares are as the DFT code divides it among the atoms, and another division would give other shares.", "zero_of_the_shifts": "The blank only adds HfO₂ to HfO₂, which should shift nothing, yet its vacuum step lies 0.21 ± 0.05 V from that of the stack with no layer, for an unknown cause. So the zero of these shifts is unsure by about that much, and those from the blank were mostly more negative than the measured ones.", "threshold_shift_of_all_cells_V": {"mean": -0.551, "standard_error": 0.073, "cells": 127, "mean_from_the_stack_with_no_layer": -0.332}, "r2SCAN": {"vacuum_step_hafnia_less_silica_eV": -0.999, "slab_gap_eV": 3.885, "highest_filled_state_shares": {"O": 0.66, "Si": 0.02, "Hf": 0.03, "Tl": 0.29, "Ac": 0.0}, "lowest_empty_state_shares": {"O": 0.41, "Si": 0.0, "Hf": 0.58, "Tl": 0.0, "Ac": 0.0}, "threshold_shift_V": -0.423, "largest_force_left_eV_per_angstrom": 0.898, "dopants": {"Ac": {"effective_coordination_number": 5.09, "oxygen_bond_angstrom": 2.457, "share_of_its_oxygens_on_Si": 0.64, "share_of_its_oxygens_on_Hf": 0.55}, "Tl": {"effective_coordination_number": 4.72, "oxygen_bond_angstrom": 2.817, "share_of_its_oxygens_on_Si": 0.64, "share_of_its_oxygens_on_Hf": 0.55}}, "Si_O_Si_bridges": 44, "oxygens_on_one_Si": 9, "O_O_bonds": 0}, "HSE06_on_that_structure": {"vacuum_step_hafnia_less_silica_eV": -1.101, "slab_gap_eV": 4.641}, "structure_from_the_learned_potentials": {"cell_angstrom": [10.5, 10.5, 28.0], "elements": "O Si Si Si O O O Si O O O O O O O Si O O Si Si O O Si O O Si O O Si O Si O Si O Si O O O Si O O O O O Si Si O O O Si O O O O Si O O Si O O O O O Si O Si O Si Si Si O O O O Hf O O O Hf Hf O Hf O Hf Hf O O Hf O O O O Hf O O O O Hf Hf O O O Hf O O Hf O O O O Hf O Hf Hf O O Hf Hf Hf O O O O O O O O O Hf O O Hf Hf Hf Hf O O O O Hf O O O O O O Tl Tl Ac Ac O O", "tags": "00010101100101010011101101110001011110000001000010010101011110101100010112121211111222221212111212222222112122211212121121221211112122121122211111111111", "positions_angstrom": [[7.743, 0.365, 5.546], [9.655, 6.299, 8.164], [7.18, 1.645, 6.421], [8.731, 6.335, 11.121], [1.966, 5.513, 5.748], [2.797, 4.184, 9.563], [10.245, 7.582, 7.38], [2.034, 9.331, 10.304], [2.274, 0.4, 10.718], [6.762, 8.245, 5.351], [7.498, 1.3, 7.999], [10.146, 0.948, 10.711], [8.402, 5.485, 7.514], [7.642, 7.533, 11.392], [0.429, 5.288, 8.086], [4.252, 0.252, 14.527], [3.124, 0.401, 6.772], [3.268, 7.054, 7.51], [7.434, 9.143, 11.497], [2.675, 3.9, 11.185], [7.846, 5.02, 11.38], [9.973, 4.476, 5.794], [3.754, 6.786, 11.077], [4.766, 7.066, 12.383], [5.882, 6.712, 7.339], [10.132, 6.371, 13.77], [9.982, 6.355, 12.158], [7.155, 9.941, 10.091], [1.796, 0.036, 7.642], [5.55, 1.588, 6.221], [4.544, 6.226, 8.097], [6.188, 9.273, 12.51], [3.195, 3.532, 8.189], [9.293, 6.644, 9.66], [4.05, 2.763, 12.882], [4.087, 1.194, 13.198], [4.287, 3.198, 11.319], [1.057, 1.199, 8.537], [6.973, 10.341, 8.548], [4.412, 6.795, 5.212], [4.245, 4.676, 7.714], [9.366, 8.758, 5.36], [4.045, 2.17, 8.297], [2.815, 5.562, 11.54], [7.913, 9.271, 5.94], [8.308, 4.665, 6.117], [7.144, 5.593, 5.313], [2.264, 9.379, 8.688], [2.592, 3.463, 12.944], [2.872, 6.86, 5.932], [5.365, 10.351, 8.19], [4.649, 6.45, 9.725], [7.734, 9.245, 7.589], [8.76, 9.737, 12.144], [6.051, 6.814, 5.727], [1.373, 2.87, 10.876], [7.751, 3.126, 6.091], [10.266, 10.202, 11.777], [3.032, 8.211, 10.883], [4.068, 9.233, 13.976], [0.361, 7.682, 14.367], [1.903, 3.441, 7.177], [8.613, 6.616, 14.442], [0.908, 4.65, 6.654], [10.466, 4.954, 14.497], [5.242, 8.306, 13.424], [0.64, 10.018, 6.671], [0.274, 8.526, 6.18], [4.538, 0.976, 7.339], [1.104, 1.454, 10.185], [1.712, 7.989, 5.542], [1.278, 2.62, 16.762], [0.49, 0.125, 13.115], [2.095, 5.813, 20.967], [5.03, 2.45, 18.525], [10.068, 2.318, 20.76], [7.266, 2.006, 17.112], [2.096, 9.314, 20.97], [1.933, 2.367, 18.527], [3.663, 6.038, 18.785], [5.768, 0.63, 15.099], [8.934, 4.881, 15.96], [8.821, 0.623, 18.478], [3.562, 9.312, 22.367], [6.226, 0.569, 21.265], [7.342, 2.32, 20.968], [4.814, 5.818, 20.783], [6.226, 7.567, 21.266], [9.909, 6.485, 16.845], [4.857, 0.566, 22.74], [7.288, 5.786, 16.514], [7.672, 4.069, 22.784], [10.182, 9.516, 18.644], [6.574, 3.671, 19.134], [0.834, 3.926, 19.251], [7.339, 9.319, 20.97], [3.56, 0.936, 18.504], [3.562, 2.312, 22.367], [8.819, 2.318, 22.348], [10.111, 7.568, 22.715], [7.67, 0.57, 22.783], [10.067, 5.817, 20.76], [3.561, 5.812, 22.365], [4.814, 9.318, 20.784], [0.456, 7.665, 19.175], [8.296, 2.589, 18.828], [2.414, 7.562, 22.784], [6.092, 0.599, 19.1], [2.414, 4.063, 22.783], [4.857, 7.564, 22.74], [0.982, 0.563, 21.248], [9.209, 4.057, 17.837], [9.512, 8.274, 15.795], [0.982, 4.062, 21.245], [3.102, 0.525, 15.57], [2.413, 0.562, 22.788], [6.194, 2.551, 15.415], [8.819, 5.816, 22.348], [0.165, 5.76, 18.555], [1.956, 5.789, 17.86], [10.112, 4.064, 22.716], [4.819, 3.025, 16.635], [10.109, 0.567, 22.716], [4.857, 4.066, 22.741], [4.589, 6.074, 17.085], [4.815, 2.319, 20.784], [0.932, 0.587, 19.121], [5.937, 7.515, 19.079], [4.456, 9.578, 18.748], [3.302, 8.015, 18.797], [2.096, 2.311, 20.969], [6.13, 7.224, 17.109], [0.981, 7.564, 21.245], [8.818, 9.317, 22.348], [7.387, 10.368, 17.092], [7.341, 5.818, 20.968], [0.358, 9.426, 16.732], [3.522, 3.74, 18.877], [7.672, 7.567, 22.782], [6.226, 4.068, 21.266], [10.067, 9.317, 20.76], [5.637, 9.282, 17.096], [8.41, 8.65, 17.672], [8.436, 9.974, 15.467], [5.203, 3.459, 13.814], [7.751, 3.699, 14.791], [6.53, 3.532, 9.768], [2.548, 4.961, 15.345], [6.623, 5.475, 13.431], [0.877, 0.86, 15.23], [0.543, 9.019, 10.898], [5.932, 7.512, 14.649]]}, "structure_after_r2SCAN": {"cell_angstrom": [10.5, 10.5, 28.0], "elements": "O Si Si Si O O O Si O O O O O O O Si O O Si Si O O Si O O Si O O Si O Si O Si O Si O O O Si O O O O O Si Si O O O Si O O O O Si O O Si O O O O O Si O Si O Si Si Si O O O O Hf O O O Hf Hf O Hf O Hf Hf O O Hf O O O O Hf O O O O Hf Hf O O O Hf O O Hf O O O O Hf O Hf Hf O O Hf Hf Hf O O O O O O O O O Hf O O Hf Hf Hf Hf O O O O Hf O O O O O O Tl Tl Ac Ac O O", "tags": "00010101100101010011101101110001011110000001000010010101011110101100010112121211111222221212111212222222112122211212121121221211112122121122211111111111", "positions_angstrom": [[7.743, 0.365, 5.546], [9.655, 6.299, 8.164], [7.18, 1.645, 6.421], [8.624, 6.325, 11.139], [1.966, 5.513, 5.748], [2.86, 4.133, 9.596], [10.245, 7.582, 7.38], [1.982, 9.33, 10.295], [2.223, 0.398, 10.724], [6.762, 8.245, 5.351], [7.498, 1.3, 7.999], [10.11, 0.941, 10.713], [8.402, 5.485, 7.514], [7.612, 7.599, 11.343], [0.429, 5.288, 8.086], [3.943, 0.062, 14.781], [3.124, 0.401, 6.772], [3.268, 7.054, 7.51], [7.432, 9.195, 11.488], [2.585, 3.87, 11.209], [7.643, 5.076, 11.405], [9.973, 4.476, 5.794], [3.726, 6.795, 11.036], [4.76, 7.154, 12.283], [5.882, 6.712, 7.339], [9.918, 6.302, 13.845], [9.842, 6.3, 12.226], [7.196, 9.998, 10.085], [1.796, 0.036, 7.642], [5.55, 1.588, 6.221], [4.544, 6.226, 8.097], [6.145, 9.412, 12.43], [3.195, 3.532, 8.189], [9.276, 6.56, 9.683], [3.667, 2.762, 13.093], [3.461, 1.34, 13.84], [4.033, 2.93, 11.495], [1.057, 1.199, 8.537], [6.973, 10.341, 8.548], [4.412, 6.795, 5.212], [4.245, 4.676, 7.714], [9.366, 8.758, 5.36], [4.045, 2.17, 8.297], [2.854, 5.537, 11.523], [7.913, 9.271, 5.94], [8.308, 4.665, 6.117], [7.144, 5.593, 5.313], [2.264, 9.379, 8.688], [2.3, 3.597, 12.963], [2.872, 6.86, 5.932], [5.365, 10.351, 8.19], [4.644, 6.466, 9.707], [7.734, 9.245, 7.589], [8.743, 9.768, 12.186], [6.051, 6.814, 5.727], [1.268, 2.903, 10.809], [7.751, 3.126, 6.091], [10.25, 10.194, 11.774], [2.948, 8.181, 10.848], [3.945, 9.297, 13.752], [0.044, 7.653, 14.485], [1.903, 3.441, 7.177], [8.364, 6.489, 14.447], [0.908, 4.65, 6.654], [10.224, 4.901, 14.618], [5.201, 8.411, 13.309], [0.64, 10.018, 6.671], [0.274, 8.526, 6.18], [4.538, 0.976, 7.339], [1.058, 1.454, 10.179], [1.712, 7.989, 5.542], [0.92, 2.369, 16.813], [0.533, 0.085, 13.083], [1.608, 5.715, 21.042], [4.562, 2.367, 18.585], [9.581, 2.219, 20.835], [6.87, 1.907, 17.153], [1.608, 9.215, 21.044], [1.466, 2.26, 18.622], [3.272, 5.956, 18.841], [5.49, 0.495, 15.261], [8.605, 4.753, 15.994], [8.319, 0.449, 18.513], [3.074, 9.214, 22.442], [5.738, 0.471, 21.34], [6.854, 2.222, 21.042], [4.326, 5.72, 20.858], [5.738, 7.469, 21.34], [9.48, 6.376, 16.945], [4.369, 0.468, 22.814], [6.926, 5.712, 16.432], [7.184, 3.971, 22.859], [9.707, 9.418, 18.717], [6.124, 3.562, 19.193], [0.38, 3.828, 19.315], [6.851, 9.22, 21.045], [3.079, 0.875, 18.631], [3.074, 2.213, 22.442], [8.331, 2.219, 22.423], [9.623, 7.469, 22.789], [7.183, 0.472, 22.858], [9.579, 5.718, 20.835], [3.073, 5.714, 22.44], [4.326, 9.219, 20.859], [-0.007, 7.566, 19.267], [7.835, 2.457, 18.864], [1.926, 7.463, 22.858], [5.602, 0.51, 19.163], [1.926, 3.964, 22.858], [4.369, 7.465, 22.815], [0.494, 0.464, 21.323], [8.776, 3.886, 17.86], [9.046, 8.111, 15.834], [0.494, 3.964, 21.32], [2.89, -0.186, 15.96], [1.926, 0.464, 22.863], [5.832, 2.478, 15.458], [8.331, 5.718, 22.422], [-0.245, 5.682, 18.629], [1.547, 5.716, 17.938], [9.624, 3.966, 22.791], [4.411, 2.87, 16.669], [9.621, 0.469, 22.79], [4.369, 3.968, 22.816], [4.284, 6.023, 17.209], [4.327, 2.221, 20.859], [0.437, 0.469, 19.19], [5.592, 7.362, 19.24], [3.983, 9.534, 18.763], [2.911, 7.926, 18.915], [1.609, 2.213, 21.044], [5.894, 7.146, 17.32], [0.493, 7.465, 21.32], [8.33, 9.218, 22.422], [6.938, 10.278, 17.029], [6.853, 5.719, 21.043], [-0.093, 9.177, 16.878], [3.073, 3.655, 18.918], [7.184, 7.469, 22.857], [5.738, 3.97, 21.341], [9.579, 9.219, 20.835], [5.222, 9.124, 17.186], [7.83, 8.452, 17.614], [8.16, 9.922, 15.523], [4.897, 3.469, 13.909], [7.44, 3.552, 14.863], [6.4, 3.413, 9.969], [2.228, 4.721, 15.583], [6.338, 5.466, 13.488], [0.675, 0.474, 15.329], [0.48, 9.015, 10.854], [5.857, 7.639, 14.546]]}, "run_times": ["melt and quench of 2 cells with the learned potential PET-MAD, 64 runs (152 atoms): 2,760 to 8,044 s each on 4 vCPUs (AMD EPYC).", "r²SCAN relaxation, 127 runs (152 atoms): 263 to 1,882 s each on 16 vCPUs (AMD EPYC, Intel Xeon).", "HSE06 single point, 4 runs (152 atoms): 665 to 1,235 s each on 16 vCPUs (AMD EPYC, Intel Xeon)."]}